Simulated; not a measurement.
{"formula": "WO3", "space_group": "P2_1/c", "property": "a calculation that gave no result", "of": {"calculation": "band gap's change with temperature"}, "method": {"name": "the non-adiabatic theory of Allen, Heine and Cardona, with r²SCAN's electrons and harmonic phonons from displaced atoms in a supercell", "program": "VASP 6.6.1, and our DFT code for the ground state and the response to a field"}, "notes": ["The remaining notes are on the crystal's structure and ground state.", "The gap in r²SCAN is typically 20 to 30% too narrow, by our tests."], "structure": {"cell": {"a": 7.341, "b": 7.554, "c": 10.603, "beta": 133.12}, "sites": [["W", "4e", 0.0331, 0.0301, 0.2807], ["W", "4e", 0.4688, 0.5255, 0.7168], ["O", "4e", 0.0229, 0.2406, 0.7353], ["O", "4e", 0.2134, 0.0106, 0.9951], ["O", "4e", 0.2238, 0.0355, 0.5055], ["O", "4e", 0.2787, 0.5339, 0.2787], ["O", "4e", 0.2801, 0.5336, 0.7807], ["O", "4e", 0.5026, 0.7405, 0.2206]], "relaxed_in": "r²SCAN", "starting_structure": "a measured one from the Crystallography Open Database"}, "ground_state": {"method": "r²SCAN", "program": "our DFT code", "energy_above_hull_meV_per_atom": 0, "magnetic_order": "none"}, "notes_on_the_results": {"notes": ["In r²SCAN a phonon branch is imaginary or nearly so between the wave vectors that were calculated. Either the crystal is close to a distortion or the interpolation fails, and harmonic averages can't be trusted. A second run, in a wider supercell, could outlast the 20 hours that a run is given here."]}, "run_times": {"this_calculation": ["Our DFT code, r²SCAN single point (32 atoms, 36 k-points): 17 s on 4 vCPUs (AMD EPYC).", "Our DFT code, r²SCAN DFPT permittivity and Born charges with their ground state (32 atoms, 36 k-points, 36-point k-mesh for the density and further k-points of its own for the field's response): 2.5 min on 16 vCPUs (AMD EPYC).", "The learned potential PET-OMAD, relaxation, and quasi-harmonic phonons in supercells (32-atom unit cell): 4.8 min on 16 vCPUs (AMD EPYC).", "The learned potential PET-MAD, relaxation and elastic constants (32 atoms): 45 s on 16 vCPUs (Intel Xeon)."]}}